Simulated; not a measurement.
{"formula": "FePd5As", "space_group": "P4/mmm", "property": "relaxed structure and formation energy", "method": {"name": "r²SCAN", "program": "dft", "known_error": "On magnetic metals in our tests, it missed measured formation enthalpies by 0.08 eV per atom and volumes by 2% on average. Its competing phases and elements may have used one too. Put on one zero, their energies agreed within 0.13 meV per atom in nine of ten, but about one magnetic run in fifty ended in another state."}, "notes": ["A learned potential took the relaxation's first steps, and DFT finished it. No distortion of lower symmetry was looked for, except any that an order of spins or orbitals brings, so the crystal may be unstable against one.", "The hull is built from a list of measured and predicted phases of these elements, in the same method. Most of those were relaxed by a learned potential and then loosely by DFT, which in a few left the potential's cell as it was.", "In our tests the cohesive energies of 22 transition metals missed by 0.4 eV per atom on average, and a compound carries its elements' errors in proportion.", "The states at the Fermi level are averaged over about 0.1 eV.", "A label such as Pd1 counts that element's sites, in the structure's order.", "Our list of phases has no other structure of this formula, so none was compared.", "r²SCAN puts the magnetic metals Cr, Fe and Co too low in energy beside many of their compounds, so one that has been made can seem unstable, most of all where that element is among its competing phases. In our tests, the formation energies of CoSb, Co₂P, Zr₂Co, HfCo₂, FeGe, FeSi and Cr₃Si lay about 0.1 to 0.2 eV per atom above measured ones, but those of Pt's alloys with Cr or Fe (CrPt₃, FePt, FePt₃ and Fe₃Pt) lay about as far below.", "r²SCAN can give a metal moments that are too large, or that the real one lacks, and can choose the wrong order."], "structure": {"cell": {"a": 3.936, "c": 6.92}, "sites": [["Fe", "1a", 0, 0, 0], ["Pd", "1c", 0.5, 0.5, 0], ["Pd", "4i", 0, 0.5, 0.2772], ["As", "1d", 0.5, 0.5, 0.5]], "relaxed_in": "r²SCAN", "before_relaxation": {"source": "a calculated one from the Open Quantum Materials Database", "space_group": "P4/mmm", "cell": {"a": 3.975, "c": 6.973}, "sites": [["Fe", "1a", 0, 0, 0], ["Pd", "1c", 0.5, 0.5, 0], ["Pd", "4i", 0, 0.5, 0.277], ["As", "1d", 0.5, 0.5, 0.5]]}}, "values": {"formation_energy_eV_per_atom": -0.3, "energy_above_hull_meV_per_atom": 0, "cohesive_energy_eV_per_atom": 4.31, "band_gap_eV": 0.0, "states_at_fermi_level_per_eV_per_atom": 0.26, "unenhanced_sommerfeld_coefficient_mJ_per_K2_per_mol_of_atoms": 0.61, "density_g_per_cm3": 10.27, "volume_Å3_per_atom": 15.32, "magnetic_order": "antiferromagnetic", "kind_of_order_is_decided_in_this_method": true, "net_moment_μB_per_formula_unit": 0.0, "dimensions_of_bonding": 3, "is_polar": false, "nearest_neighbours_Å": {"Pd–As": 2.5, "Fe–Pd": 2.75, "Pd–Pd": 2.75}, "neighbours": {"Fe": "12 Pd (8 at 2.75 and 4 at 2.78 Å) [cuboctahedron]", "Pd1": "8 Pd at 2.75 Å and 4 Fe at 2.78 Å [cuboctahedron]", "Pd2": "2 As at 2.50 Å, 2 Fe at 2.75 Å and 7 Pd (2 at 2.75, 4 at 2.78 and 1 at 3.08 Å)", "As": "8 Pd at 2.50 Å [AsPd₈ cube]"}, "shortest_distances_of_other_pairs_Å": {"Fe–Fe": 3.94}, "lowest_mixture_of_other_formulas": [{"formula": "Pd3As", "space_group": "I-4", "share_of_atoms": 0.571, "formation_energy_eV_per_atom": -0.368, "structure_is_from": "the Materials Project"}, {"formula": "FePd2", "space_group": "I4/mmm", "share_of_atoms": 0.429, "formation_energy_eV_per_atom": -0.161, "structure_is_from": "Alexandria"}], "energy_above_that_mixture_meV_per_atom": -21}, "notes_on_the_results": {"notes": ["The formation energy is relative to ferromagnetic bcc Fe, fcc Pd (ferromagnetic in r²SCAN, unlike the real metal; the moments lower that metal by about 10 meV per Pd atom) and black As (not its usual form).", "The relaxed crystal is itself among the listed phases, one from OQMD.", "Its electrons could fill whole bands, but these overlap the next by at least 0.78 eV."]}, "run_times": {"relaxation_and_ground_state": ["The learned potential PET-OMat, first guess at the structure, which DFT may not use (7 atoms): 10 s on 4 vCPUs (AMD EPYC).", "r²SCAN single point, 10 runs: from 10 s (7 atoms, 392 k-points, light settings) to 31 s (14 atoms, 200 k-points, spin-polarised, light settings) on 4 vCPUs (AMD EPYC), summing to 3.5 min.", "r²SCAN single point, 3 runs (14 atoms, spin-polarised): from 13 s (216 k-points, light settings) to 17 s (250 k-points, light settings) on 16 vCPUs (AMD EPYC), summing to 43 s.", "r²SCAN relaxation, 2 runs (spin-polarised): 11 s (7 atoms, 384 k-points, 5 steps) and 21 s (14 atoms, 400 k-points, 4 steps) on 16 vCPUs (AMD EPYC).", "r²SCAN single point with band energies (14 atoms, 400 k-points, bands at 123 k-points, spin-polarised): 26 s on 16 vCPUs (Intel Xeon).", "Together these used 41 vCPU-minutes."]}}